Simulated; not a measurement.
{"formula": "Sb8Se3S9", "space_group": "P-1", "property": "point defect", "of": {"defect": "Sb vacancy", "site": ["Sb", "2i", 0.1396, 0.8228, 0.5312]}, "method": {"name": "r²SCAN+rVV10 supercell at one k-point, searched from several starting structures in PBEsol, corrected for its size, and set against HSE06's band edges", "program": "VASP 6.6.1, with our DFT code for the band edges and the permittivity, and pydefect 0.10.1 for the correction", "known_error": "This sort of defect wasn't checked systematically, but donors' levels deeper than 0.1 eV were 0.4 eV from measured ones on average, and anion vacancies' 0.6 eV; formation energies were 0.5 eV off for Schottky and Frenkel pairs, nearly all in halides, and a like calculation of neutral oxygen vacancies was 0.8 eV off."}, "notes": ["At a charge of −1 or above, the vacancy's holes can bond the anions around it in many ways. So further starting structures brought those anions together, or moved one towards the empty site. The most promising new structures, if any, were also relaxed in r²SCAN+rVV10, and count where it finds them clearly lower. A still lower one isn't ruled out.", "Only the nearest neighbours are listed, so longer bonds may be left out.", "The remaining notes are on the crystal's structure and ground state.", "The gap in r²SCAN+rVV10 is typically 20 to 30% too narrow, by our tests."], "caution": "Some of these results are doubtful; see the notes after them.", "structure": {"cell": {"a": 7.746, "b": 11.295, "c": 12.222, "alpha": 90.31, "beta": 108.35, "gamma": 90}, "sites": [["Sb", "2i", 0.0511, 0.4671, 0.3536], ["Sb", "2i", 0.113, 0.3342, 0.9701], ["Sb", "2i", 0.1396, 0.8228, 0.5312], ["Sb", "2i", 0.2049, 0.96, 0.1508], ["Sb", "2i", 0.3083, 0.0334, 0.8532], ["Sb", "2i", 0.3606, 0.168, 0.473], ["Sb", "2i", 0.3928, 0.6721, 0.0293], ["Sb", "2i", 0.4448, 0.5336, 0.6462], ["Se", "2i", 0.0186, 0.1958, 0.7832], ["Se", "2i", 0.0961, 0.8691, 0.944], ["Se", "2i", 0.2711, 0.3048, 0.2863], ["S", "2i", 0.0633, 0.0613, 0.3783], ["S", "2i", 0.1461, 0.3757, 0.5458], ["S", "2i", 0.187, 0.5591, 0.1204], ["S", "2i", 0.2284, 0.6893, 0.7044], ["S", "2i", 0.3143, 0.4431, 0.8739], ["S", "2i", 0.3492, 0.6203, 0.4515], ["S", "2i", 0.3983, 0.1231, 0.0468], ["S", "2i", 0.4345, 0.9414, 0.6212], ["S", "2i", 0.4776, 0.8063, 0.2051]], "relaxed_in": "r²SCAN+rVV10", "starting_structure": "an ordered model of a disordered alloy, made by putting other elements into a structure from the Materials Project or the Crystallography Open Database and relaxing it with the learned potential PET-OMat"}, "values": {"host_band_gap_eV": 1.68, "stable_charges": null, "transition_levels": [{"charges": "-2/-3", "above_valence_band_eV": null, "below_conduction_band_eV": null}], "formation_energy_with_fermi_level_at_valence_band_top_eV": {"+3": -0.42, "+1": 0.23, "-2": null, "-3": 3.12}, "formation_energy_with_fermi_level_in_mid_gap_eV": 0.59, "growth_for_these_energies": {"favours_the_defect": "most", "chemical_potentials_from_elements_at_0_K_eV": {"Sb": -0.71}, "in_equilibrium_with": ["solid Sb₂Se₃ from the Materials Project", "solid SbSe₂ (structure by analogy)"]}, "opposite_growth": {"chemical_potentials_from_elements_at_0_K_eV": {"Sb": 0.0}, "in_equilibrium_with": ["elemental Sb"], "adds_to_formation_energy_eV": 0.71}}, "ground_state": {"method": "r²SCAN+rVV10", "program": "our DFT code", "energy_above_hull_meV_per_atom": 4, "magnetic_order": "none"}, "notes_on_the_results": {"notes": ["Charges from +3 to −3 were calculated, in a supercell of 80 atoms whose images lie 12.2 Å apart. There, at one mean-value k-point, away from Γ, VASP relaxed 39 defect structures with PBEsol, and then, with r²SCAN+rVV10, the best at each charge that the defect held. A relaxation stops, often at its first step in the second functional, once it is predicted to gain under 4 meV more in the first or 8 meV in the second, and that gain is counted. One that runs out of steps may have up to 50 meV left. The size correction (after Kumagai and Oba) uses a static permittivity of 12 to 106 by axis. Of three sites it is on the one that is lowest at a charge of −3, by 0.08 and 0.41 eV in PBEsol. Its other charges were started only there, and on another site its levels may differ. Of the eight sites that Sb has, only three were calculated.", "Aligned by the mean electrostatic potential, HSE06's valence-band top lies 0.23 eV below r²SCAN+rVV10's, and its conduction-band bottom 0.16 eV above r²SCAN+rVV10's, whose gap is 1.29 eV with the supercell's settings. These values leave out spin–orbit coupling, which narrows the ground state's gap by 0.04 eV. Unless it is said below, a deep level stays put while those edges move, so its depth changes by that edge's shift.", "The level (−2/−3) isn't settled: at a charge of −2, the search for a trapped hole found only one that has at most a quarter of its orbital on any one atom, and whose depth this method can't give. Whatever that state's energy, the charges −1 and −3 cross 0.64 eV above the valence-band top and 1.04 eV below the conduction-band bottom.", "At a charge of −3, its 3 nearest S (at first 2.52 to 2.57 Å away) move by up to 0.5 Å outwards and 0.1 Å inwards. At a charge of +1, one S atom nearby moves 2.5 Å, into the empty site, and then has 2 S at 2.06 Å. At a charge of +3, one S atom nearby moves 1.7 Å towards the site, and then has 2 S at 2.04 to 2.10 Å, while 2 other S atoms move 0.9 to 1.4 Å, and 4 atoms have between them formed 3 S–S bonds of 2.04 to 2.10 Å.", "At a charge of −1 it or the atoms near it can rearrange, but the best such structure that was found misses being stable by 0.16 eV where it comes nearest: one S atom nearby moves 1.6 Å towards the site, and then has 1 S at 2.06 Å.", "These energies put the crystal 4 meV per atom above its competing phases of other formulas, which is within the functional's error, so it is taken as level with them, which narrows the chemical potentials' range or fixes them.", "The following capture's numbers are only for information, and aren't settled, since the energy of one of its two charges isn't. At a charge of +3 the defect can capture an electron from the conduction-band bottom, which frees 0.98 eV. The atoms then rearrange, by 16.0 amu^½ Å in mass-weighted distance, and give 1.26 eV to phonons, which is more than that, so it gives off no light. Of that relaxation, 0.09 eV is the correction for the cell's size, mostly for the ions' polarisation beyond it. The motion and its forces are only those within the cell. An atom moves by 1.5 Å or more, so that distance is too long if a like site lies nearer. By the forces that set off that motion, the phonons' mean energy is 5 meV, and so the Huang–Rhys factor is 249. The two states' parabolas cross 0.02 eV up, which is the classical barrier to capture without light. Any error in HSE06's gap passes into these energies. This capture is at the level (+3/+2), 0.70 eV above the valence-band top and 0.98 eV below the conduction-band bottom. That isn't among the levels above, since the state at a charge of +2 misses being stable by 0.38 eV where it comes nearest. In that state, with one unpaired electron and 42% of the atoms' spin on three S, one S atom nearby moves 2.6 Å, into the empty site, and then has 2 S at 2.02 to 2.06 Å.", "These further numbers aren't settled. A state at a charge of −2 isn't counted, since a carrier might trap itself more deeply. If it is counted, then by r²SCAN+rVV10's own states, at +3, +2, +1, 0, −1, −2 and −3, the metastable (−2/−3) lies 0.02 eV above the valence-band top, and (+1/−3) lies 0.72 eV above the valence-band top. A carrier in a wide orbital is counted from its band edge there, and moves with it from r²SCAN to HSE06. The energy of a hole in a wide orbital depends on the cell. At its one k-point, the perfect crystal's highest filled level lies 0.15 eV below the valence-band top. At a charge of −2 the search for a trapped hole found one that is bound by 0.22 eV, but only 19% of it lies on its leading atom. The distortion that traps the hole costs 0.41 eV, so that its light would peak at 1.06 eV.", "Whether a charge more positive than −2 is stable isn't known, since that turns on an energy that this method can't give.", "These numbers aren't settled, and are only for information. The charges that came out stable are +3, +1 and −3. With the Fermi level at the valence-band top, the formation energy came out at 0.28 eV at a charge of +2, 1.49 eV at 0, 1.83 eV at −1 and 3.07 eV or less at −2. A bound isn't a run's energy, but that of the next charge with a weakly bound carrier added. Counted from the valence-band top, the runs put the level (+3/+1) at 0.33 eV and the level (+1/−3) at 0.72 eV.", "With the Fermi level less than 0.64 eV below the conduction-band bottom its energy is below zero, so it would form until it had pushed the Fermi level back."]}, "run_times": {"this_property": ["Our DFT code, r²SCAN single point, 2 runs (40 atoms): 12 s (12 k-points) and 31 s (45 k-points) on 16 vCPUs (AMD EPYC).", "Our DFT code, r²SCAN single point with band energies, 6 runs (40 atoms): from 18 s (12 k-points, bands at 15 k-points) to 62 s (12 k-points, bands at 69 k-points) on 16 vCPUs (AMD EPYC), summing to 3.8 min.", "Our DFT code, HSE06 single point with band energies (40 atoms, 6 k-points, bands at 5 k-points): 7.8 min on 32 vCPUs (AMD EPYC).", "Our DFT code, r²SCAN DFPT Γ-point phonons, permittivity and Born charges with their ground state (40 atoms, 24 k-points, further k-points of its own for the field's response): 13 min on 16 vCPUs (AMD EPYC).", "Our DFT code, r²SCAN DFPT Γ-point phonons with their ground state (40 atoms, 90 k-points): 33 min on 16 vCPUs (AMD EPYC).", "pydefect, finite-size charge corrections, 54 runs: 2 to 7 s each on 4 vCPUs, summing to 2.4 min.", "Its runs, timed or not, include those on the perfect crystal, and any on an element, but not those behind its hull of competing phases."]}}